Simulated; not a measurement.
{"formula": "Na8SnSi6O18", "space_group": "R-3m", "property": "band gap under pressure", "method": {"name": "r²SCAN, from cells of slightly less and more volume with the shape and atoms relaxed, at 0 K", "program": "dft", "known_error": "In our tests of r²SCAN on nine mostly stiff crystals without moments, the gap's dE/d ln V was on average 1.0 eV from the measured one and its dE/dP 7 meV per GPa, though a soft crystal's error per GPa can be many times that."}, "notes": ["The slopes leave out spin–orbit coupling, which can change them.", "The remaining notes are on the crystal's structure and ground state.", "The gap in r²SCAN is typically 20 to 30% too narrow, by our tests."], "structure": {"cell": {"a": 10.195, "c": 13.205}, "sites": [["Na", "6c", 0, 0, 0.2433], ["Na", "9d", 0.5, 0, 0.5], ["Na", "9e", 0.5, 0, 0], ["Sn", "3a", 0, 0, 0], ["Si", "18h", 0.1522, 0.8478, 0.5692], ["O", "18g", 0.2578, 0, 0.5], ["O", "18h", 0.0894, 0.9106, 0.099], ["O", "18h", 0.1125, 0.8875, 0.6761]], "relaxed_in": "r²SCAN", "starting_structure": "a calculated one from the Materials Project"}, "values": {"gap_slope_with_pressure_meV_per_GPa": 79.5, "gap_slope_with_log_volume_eV": -9.01, "least_direct_gap_slope_with_log_volume_eV": -9.25, "hydrostatic_bulk_modulus_GPa": 113}, "ground_state": {"method": "r²SCAN", "program": "dft", "energy_above_hull_meV_per_atom": 0, "band_gap_eV": 4.87, "band_gap_with_spin_orbit_eV": 4.87, "magnetic_order": "none"}, "notes_on_the_results": {"notes": ["With 2% less and more volume (steps of 0.02 in ln V), and the shape and atoms relaxed, the pressure changes by +2.37 and −2.16 GPa, which is a bulk modulus of 113 GPa. Each 1% of volume changes a by 0.29% and c by 0.42%.", "The r²SCAN gap changes by +174 meV when squeezed and by −187 meV when stretched, so dE/d ln V is −9.01 eV and dE/dP is 79.5 meV per GPa.", "The least direct gap changes by +179 meV when squeezed and by −191 meV when stretched, so its dE/d ln V is −9.25 eV and its dE/dP is 81.7 meV per GPa."]}, "run_times": {"this_property": ["r²SCAN relaxation in a fixed cell, 5 runs (33 atoms, 108 k-points): from 12 s (2 steps) to 20 s (5 steps) on 16 vCPUs (AMD EPYC), summing to 78 s.", "r²SCAN single point with band energies, 3 runs (33 atoms, bands at 25 k-points): from 9 s to 13 s (both of those: 3×3×3 k-mesh) on 16 vCPUs (AMD EPYC), summing to 32 s.", "Together these used 29 vCPU-minutes."]}}